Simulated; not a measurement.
{"formula": "TlYP2Se6", "space_group": "P2_1", "property": "refractive index and optical absorption", "method": {"name": "r²SCAN+rVV10 by independent particles, moved to HSE06's gap, without excitons, local fields, phonons or spin–orbit coupling", "program": "dft", "known_error": "In our tests on 54 crystals with direct gaps over 1.2 eV, it missed the refractive index measured below the gap by 3% on average, while Abbe numbers were about a quarter too high, and absorption near the edge was often only half the measured."}, "notes": ["If p, d or f levels of Tl form a band edge, spin–orbit coupling mixes them, which can brighten a weak or forbidden transition, though not one that parity forbids, and can shrink the spread between polarisations.", "The onsets share the error of HSE06's gap. In our tests on 150 semiconductors to which it gave 1 to 4 eV, HSE06 missed the measured gap by 0.3 eV on average, and was up to about 1 eV too narrow in ionic ones.", "Coordinates of k are in the reciprocal axes of the conventional cell.", "The remaining notes are on the crystal's structure and ground state.", "The gap in r²SCAN+rVV10 is typically 20 to 30% too narrow, by our tests."], "structure": {"cell": {"a": 6.766, "b": 7.538, "c": 10.162, "beta": 90.85}, "sites": [["Tl", "2a", 0.1825, 0, 0.4913], ["Y", "2a", 0.2856, 0.7774, 0.9981], ["P", "2a", 0.1868, 0.2864, 0.8225], ["P", "2a", 0.3127, 0.5063, 0.7013], ["Se", "2a", 0.0912, 0.6911, 0.2602], ["Se", "2a", 0.0998, 0.7179, 0.7297], ["Se", "2a", 0.1285, 0.4113, 0.0163], ["Se", "2a", 0.3519, 0.411, 0.5057], ["Se", "2a", 0.4252, 0.0858, 0.8279], ["Se", "2a", 0.4269, 0.0874, 0.1749]], "relaxed_in": "r²SCAN+rVV10", "starting_structure": "a calculated one from the Materials Project"}, "values": {"refractive_index_at_long_wavelengths": 2.77, "electronic_permittivity": 7.67, "refractive_index_at_589_nm": 3.07, "refractive_index_at_589_nm_by_polarisation": {"along b": 3.04, "at 15° from a": 3.04, "at 16° from c": 3.13}, "birefringence_at_long_wavelengths": 0.096, "birefringence_at_589_nm": 0.1, "abbe_number": null, "onset_of_direct_absorption_at_1_per_μm_eV": 2.42, "onset_above_band_gap_eV": 0.34, "onset_of_direct_absorption_at_10_per_μm_eV": 2.87, "direct_absorption_at_589_nm_per_μm": 0, "efficiency_of_an_ideal_solar_cell_0.5_μm_thick_by_direct_absorption_percent": 11.9}, "ground_state": {"method": "r²SCAN+rVV10", "program": "dft", "energy_above_hull_meV_per_atom": 0, "magnetic_order": "none"}, "notes_on_the_results": {"notes": ["Every transition is moved up by 0.48 eV, which makes the least direct gap 2.34 eV, as in HSE06. The band gap in HSE06 is 2.08 eV, and without phonons nothing is absorbed between the two.", "The transition across r²SCAN+rVV10's least direct gap, at the zone-boundary point k = (0, 0, 0.5), is weak: its Kane energy 2|p|²/m is 0.02 eV, as a mean over polarisations. The first transition at that point whose mean Kane energy is 1 eV or more lies 1.29 eV higher.", "Some polarisation reaches 1 per μm at 2.40 eV, and at 2.49 eV all of them do, a spread of 0.09 eV. The first polarisation lies along b and the last at 29° from a, 90° apart.", "Up to 9 eV, the mean ε₂, smoothed, has a peak of 11 at 4.4 eV.", "The mean index rises by 0.3762 from 656 to 486 nm, for an Abbe number of 5.5, which doesn't count, since the crystal absorbs at or near those wavelengths.", "Sunlight (AM1.5G) offers 12.9 mA/cm² above the band gap of 2.08 eV, of which a film 500 nm thick on a mirror, with no reflection at its front, absorbs 7.3 by direct transitions. With only the radiative loss of a perfect absorber with that gap, a film's efficiency would be 11.9%."]}, "run_times": {"this_property": ["HSE06 single point with band energies (20 atoms, 24 k-points, bands at 5 k-points): 60 s on 32 vCPUs (AMD EPYC).", "r²SCAN+rVV10 single point with independent-particle optics, 2 runs (20 atoms, 36 k-points): 40 s (1 k-point for the optics, 46 empty bands) and 6.0 min (104 empty bands) on 16 vCPUs (AMD EPYC).", "Together these used 2.3 vCPU-hours."]}}